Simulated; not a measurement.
{"formula": "C12H12Ag2CoN8", "space_group": "P-42_1c", "property": "magnetic ground state among collinear orders", "method": {"name": "r²SCAN+rVV10", "program": "dft", "known_error": "On insulators without a U in our tests, it told rightly whether a magnet has a net moment or is an antiferromagnet in 124 of 135, missed measured ordered moments by 0.4 μB on average, and gave an order to 9 of 22 that really have none. Its competing phases and elements may have used any of our builds. Put on one zero, their energies agreed within 0.13 meV per atom in nine of ten, but about one magnetic run in fifty ended in another state."}, "notes": ["The moments are spins alone, and a site's is that within a sphere whose radius is about 0.4 of its atom's shortest bond.", "This is the lowest state found from five collinear starts.", "Without a U, the gap in r²SCAN+rVV10 of a compound with moments on an open d shell can be several times too narrow."], "caution": "Some of these results are doubtful; see the notes after them.", "values": {"magnetic_order": "ferromagnetic", "kind_of_order_is_decided_in_this_method": false, "net_moment_μB_per_formula_unit": 3.0, "magnetisation_T": 0.092, "site_moments_μB": {"Co": 2.38}}, "structure": {"cell": {"a": 11.271, "c": 5.965}, "sites": [["Ag", "4d", 0, 0.5, 0.1468], ["Co", "2a", 0, 0, 0], ["C", "8e", 0.0159, 0.2444, 0.8136], ["C", "8e", 0.1267, 0.8536, 0.6567], ["C", "8e", 0.1225, 0.7427, 0.5628], ["N", "8e", -0.0388, 0.1389, 0.8157], ["N", "8e", 0.0315, 0.6809, 0.6631], ["H", "8e", 0.0722, 0.1841, 0.3792], ["H", "8e", 0.0908, 0.2661, 0.919], ["H", "8e", 0.1766, 0.7042, 0.4327]], "relaxed_in": "r²SCAN+rVV10", "starting_structure": "a measured one from the Crystallography Open Database"}, "ground_state": {"method": "r²SCAN+rVV10", "program": "dft", "energy_above_hull_meV_per_atom": 195}, "notes_on_the_results": {"notes": ["The lowest orders that were compared lie within 1 meV per magnetic atom of each other, so in this method the crystal would order only below about 10 K, if at all, unless other pairs of spins couple more strongly.", "The crystal's relaxation moved far from the starting structure.", "The magnetic order is undecided, since the lowest states are too close to rank with confidence. One of them has opposed spins and no net moment, and the values are for another."]}}